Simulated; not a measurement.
{"formula": "Sr3(BO3)P", "space_group": "P6_3/mmc", "property": "point defect", "of": {"defect": "F on O's site"}, "method": {"name": "HSE06 supercell at one k-point, with the atoms held where r²SCAN left them after a search in PBEsol, and corrected for its size", "program": "VASP 6.6.1, with our DFT code for the band gap and the permittivities, and pydefect 0.10.1 for the correction", "known_error": "Twenty donors' levels were 0.13 eV from measured ones on average, but the eight deeper than 0.1 eV were 0.3 off and the worst 1.2."}, "notes": ["Charges from +1 to −1 were calculated, in a supercell of 64 atoms whose images lie 10.5 Å apart. There, at one mean-value k-point, away from Γ, VASP relaxed ten defect structures with PBEsol, and then, with r²SCAN, the best at each charge that the defect held. A relaxation stops, often at its first step in the second functional, once it is predicted to gain under 4 meV more in the first or 8 meV in the second, and that gain is counted. One that runs out of steps may have up to 50 meV left. The size correction (after Kumagai and Oba) uses a static permittivity of 10.5 to 12.6 by axis.", "Only the nearest neighbours are listed, so longer bonds may be left out.", "The remaining notes are on the crystal's structure and ground state.", "The gap in r²SCAN is typically 20 to 30% too narrow, by our tests."], "caution": "Some of these results are doubtful; see the notes after them.", "values": {"host_band_gap_eV": 2.91, "stable_charges": null, "transition_levels": [{"charges": "+1/-1", "above_valence_band_eV": null, "below_conduction_band_eV": null}]}, "structure": {"cell": {"a": 5.262, "c": 12.742}, "sites": [["Sr", "2b", 0, 0, 0.25], ["Sr", "4f", "1/3", "2/3", 0.6009], ["B", "2c", "1/3", "2/3", 0.25], ["P", "2a", 0, 0, 0], ["O", "6h", 0.4845, 0.969, 0.25]], "relaxed_in": "r²SCAN", "starting_structure": "a measured one from the Crystallography Open Database"}, "ground_state": {"method": "r²SCAN", "program": "our DFT code", "energy_above_hull_meV_per_atom": 0, "magnetic_order": "none"}, "notes_on_the_results": {"notes": ["VASP then ran HSE06 on four of the defect's structures and on the perfect cell, with the atoms held. Those are the states that were stable in r²SCAN or might become so, and the hybrid hasn't tested any other charge. The valence-band top is the perfect cell's highest level, moved by r²SCAN's step from its k-point to the true top, and the gap of 2.9 eV is HSE06's by our DFT code.", "As the Fermi level rises through the gap, the defect's charge seems to go from +1 to −1. (+1/−1) isn't settled: at a charge of 0, the study in r²SCAN, with self-interaction taken out, traps its electron, and the hybrid binds it less than that study does, and by under 0.6 eV if at all, on a structure from that study. Whatever that state's energy, the charges +1 and −1 cross 2.51 eV above the valence-band top and 0.39 eV below the conduction-band bottom, so the donor level is at least that deep. The charge of −1 may not be stable at all, since the state at a charge of 0 may lie lower.", "Counting from the valence-band top, the study from r²SCAN's energies, in the same gap, has (+1/0) at 2.14 eV; (0/−1) unsettled at 2.70 eV. That study's energy at a charge of 0 isn't plain r²SCAN's, whose self-interaction tends to spread a carrier. The trapped electron's energy is taken from its orbital, as calculated in the same structure without that carrier. Not all of that study's levels are settled.", "At a charge of +1, it has 1 B at 1.48 Å, where O had 1 B at 1.38 Å. At a charge of −1, it has 1 B at 2.23 Å, 4 Sr at 2.33 to 2.59 Å and 4 O at 2.65 to 2.67 Å, where O had 1 B at 1.38 Å, 2 O at 2.39 Å and 4 Sr at 2.52 to 2.63 Å, and lies 0.4 Å off the site, and one B atom has moved 0.8 Å away from the defect's site.", "With self-interaction taken out, the study in r²SCAN traps an electron 0.77 eV from the conduction-band bottom, at a charge of 0. Methods can differ by half an eV or more on such a carrier, even on one structure.", "These further numbers aren't settled. A state at a charge of 0 isn't counted, since a carrier is bound less than in r²SCAN with its self-interaction taken out. If it is counted, then by HSE06's own states, at +1, 0 and −1, the metastable (+1/0) lies 0.22 eV below the conduction-band bottom.", "HSE06 often makes so wide a gap too narrow, by a few tenths of an eV or, in the widest, by over 2 eV, so levels may lie further from one edge or both than is given, and one just inside the true gap may be missed."]}, "run_times": {"this_property": ["Our DFT code, r²SCAN single point (16 atoms, 50 k-points): 11 s on 4 vCPUs (AMD EPYC).", "Our DFT code, HSE06 single point with band energies (16 atoms, 50 k-points, bands at 2 k-points): 55 s on 16 vCPUs (AMD EPYC).", "Our DFT code, r²SCAN single point with band energies (16 atoms, 108 k-points, bands at 4 k-points): 12 s on 4 vCPUs (AMD EPYC).", "Our DFT code, r²SCAN DFPT Γ-point phonons, permittivity and Born charges with their ground state (16 atoms, 75 k-points, further k-points of its own for the field's response): 39 s on 16 vCPUs (AMD EPYC).", "pydefect, finite-size charge corrections, 14 runs: 2 to 5 s each on 4 vCPUs, summing to 41 s.", "Its runs, timed or not, include those on the perfect crystal, and the semilocal search for the defect's structures."]}}